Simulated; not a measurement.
{"formula": "ScMgAu6", "space_group": "C2/m", "property": "electric field gradients and quadrupole couplings", "method": {"name": "r²SCAN", "program": "dft", "known_error": "These runs use's own PAW data, which differ from the ground state's."}, "notes": ["The gradients are for atoms at rest. Vzz is the tensor's principal value of largest size. A coupling is the size of eQVzz/h, for the isotope's tabulated quadrupole moment Q (Stone, IAEA, INDC(NDS)-0833, 2021). A site's number counts its element's sites in the structure's order.", "Spin–orbit coupling is left out, which can move the gradients at and beside Au. In our tests it moved some heavy elements' by next to nothing, and Bi's in Bi₂Se₃ by over half."], "caution": "Some of these results are doubtful; see the notes after them.", "structure": {"cell": {"a": 9.19, "b": 4.138, "c": 8.312, "beta": 116.81}, "sites": [["Sc", "2a", 0, 0, 0], ["Mg", "2c", 0, 0, 0.5], ["Au", "4i", 0.2487, 0, 0.3752], ["Au", "4i", 0.2515, 0, 0.8754], ["Au", "4i", 0.4999, 0, 0.748]], "relaxed_in": "r²SCAN", "starting_structure": "a calculated one from the Alexandria database"}, "values": {"sites": {"Sc": {"Vzz_1e21_V_per_m2": -0.63, "asymmetry": 0.83, "isotope": "45Sc", "quadrupole_coupling_size_MHz": 3.34, "highest_NQR_line_MHz": 0.662}, "Mg": {"Vzz_1e21_V_per_m2": 0.26, "asymmetry": 0.81, "isotope": "25Mg", "quadrupole_coupling_size_MHz": 1.23, "highest_NQR_line_MHz": 0.336}, "Au1": {"Vzz_1e21_V_per_m2": 1.54, "asymmetry": 0.09, "Vzz_axis": "along its bonds to Au and Sc", "isotope": "197Au", "quadrupole_coupling_size_MHz": 20.4, "highest_NQR_line_MHz": 10.2}, "Au2": {"Vzz_1e21_V_per_m2": -2.57, "asymmetry": 0.33, "Vzz_axis": "at 71° to its shortest bond (to Sc)", "isotope": "197Au", "quadrupole_coupling_size_MHz": 34.0, "highest_NQR_line_MHz": 17.3}, "Au3": {"Vzz_1e21_V_per_m2": -10.7, "asymmetry": 0.24, "Vzz_axis": "at 45° to its shortest bond (to Au)", "isotope": "197Au", "quadrupole_coupling_size_MHz": 141, "highest_NQR_line_MHz": 71.4}}}, "ground_state": {"method": "r²SCAN", "program": "dft", "energy_above_hull_meV_per_atom": 25, "magnetic_order": "none"}, "notes_on_the_results": {"notes": ["At Au1, a coarser mesh of k-points changes the gradient by 9%.", "By Löwdin's projections in the DFT code, Au1's d orbitals hold 9.76 electrons, and dxy + dx²−y² − (dxz + dyz)/2 − dz² is +0.03, with z along the axis of Vzz; Au2's d orbitals hold 9.70 electrons, and dxy + dx²−y² − (dxz + dyz)/2 − dz² is −0.03, with z along the axis of Vzz; Au3's d orbitals hold 9.74 electrons, and dxy + dx²−y² − (dxz + dyz)/2 − dz² is −0.01, with z along the axis of Vzz. These counts move charge from anions to cations, so they compare only between sites with like neighbours, and to about 0.03 electron. A positive imbalance makes Vzz more positive, but uneven p orbitals, which aren't counted, often outweigh it.", "The gradient at Au1, Au2 and Au3 is less sure than the known error says. Those of linear gold(I) were 11 to 38% too small, and those of square-planar gold(III) up to 1.9 mm/s off, most of all where the measured one is near zero.", "At Sc and Mg, a coarser mesh of k-points may change the gradient by up to a quarter, or by 0.04 × 10²¹ V/m² where it is small.", "Where the asymmetry is near 1, Vzz's sign and axis say little."]}, "run_times": {"this_property": ["r²SCAN single point with electric field gradients (8 atoms, 3,136 k-points): 2.4 min on 16 vCPUs (Intel Xeon).", "r²SCAN single point with electric field gradients on a coarser k-mesh as a check (8 atoms, 1,512 k-points): 3.0 min on 4 vCPUs (Intel Xeon).", "r²SCAN single point (8 atoms, 576 k-points): 17 s on 16 vCPUs (AMD EPYC).", "Together these used 54 vCPU-minutes."]}}